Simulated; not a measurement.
{"formula": "EuWO4", "space_group": "I4_1/a", "property": "relaxed structure and ground state", "method": {"name": "HSEsol", "program": "our DFT code", "in_general": "The crystal is relaxed with density functional theory in our DFT code, a plane-wave PAW code, using HSEsol, a hybrid of PBEsol with a quarter of exact exchange at short range, with spin. DFT starts from a learned potential's guess (PET-MAD or PET-OMat) where that lies near the starting structure, and from the starting structure too where the guess goes far. A few collinear magnetic orders are tried wherever a moment survives, and the relaxation keeps the starting symmetry unless such an order lowers it. All this is at 0 K, for perfectly ordered crystals, without zero-point energy, spin–orbit coupling, a Hubbard U or long-range dispersion forces. Here r²SCAN relaxes each crystal first and searches its magnetic orders. HSEsol then relaxes it again on a coarser k-mesh, and its energy is corrected to the usual mesh by the change that r²SCAN shows between the two. In HSE06, where we tested it, that leaves an error of about 2 meV per atom in an insulator, and up to 20 in a metal. Where both functionals give a crystal no moments and a gap of over 0.15 eV, and r²SCAN shows that the coarser mesh displaces its structure, that is corrected in the same way.", "caveats": ["With divalent europium a hybrid's gap can depend on the code. In HSE06, on the same structures of 18 such crystals, VASP's gap was 6 to about 75% narrower than that of our DFT code, with a median of 13%. The difference was mostly about 0.2 eV, so it matters most in narrow gaps. Our DFT code is probably nearer to HSE06's own result, since its all-electron and PAW gaps agreed within 3% in three such crystals, though no independent code has confirmed that.", "HSEsol keeps HSE06's screening length, which HSE06's authors chose partly by its agreement with 13 solids' measured band gaps, and this crystal may have been among them."]}, "notes": ["Eu's 4f electrons are in the valence. Functionals often place such levels poorly, and we haven't tested HSEsol on them."], "structure": {"origin_choice": 2, "cell": {"a": 5.376, "c": 11.736}, "sites": [["Eu", "4a", 0, 0.25, 0.125], ["W", "4b", 0, 0.25, 0.625], ["O", "16f", 0.1444, 0.0156, 0.7084]], "relaxed_in": "HSEsol", "starting_structure": "a calculated one from the Open Quantum Materials Database", "before_relaxation": {"space_group": "I4_1/a", "origin_choice": 2, "cell": {"a": 5.283, "c": 11.446}, "sites": [["Eu", "4a", 0, 0.25, 0.125], ["W", "4b", 0, 0.25, 0.625], ["O", "16f", 0.154, 0.0097, 0.7117]]}}, "values": {"volume_Å3_per_atom": 14.13, "density_g_per_cm3": 7.83, "formation_energy_eV_per_atom": -2.705, "band_gap_eV": 1.92, "least_direct_gap_eV": 1.93, "magnetic_order": "ferromagnetic", "net_spin_moment_μB_per_formula_unit": 7.0, "largest_atomic_spin_moment_μB": 6.78}, "notes_on_the_results": {"notes": ["Relaxed EuWO₄: space group I4_1/a, 12 atoms in the primitive cell, 14.13 Å³ per atom, 7.83 g/cm³", "Neighbours: Eu has 8 O (4 at 2.54 and 4 at 2.58 Å) [EuO₈ triangular dodecahedron]. W has 4 O at 1.77 Å [WO₄ tetrahedron]. O has 1 W at 1.77 Å and 2 Eu at 2.54 and 2.58 Å. The shortest Eu–W distance is 3.80 Å, Eu–Eu 3.98 Å and W–W 3.98 Å.", "Formation energy: −2.705 eV per atom, from distorted bcc Eu (space group Cmme, antiferromagnetic in the lowest state that our search found in HSEsol), bcc W (space group Im-3m) and O₂ molecules.", "Magnetism: ferromagnetic, with a net moment of 7.00 μB per formula unit (μ₀M = 0.962 T). The moments within atomic spheres, whose radii are about 0.4 of each atom's shortest bond and so grow with it, are Eu 6.78 μB. r²SCAN searched the magnetic orders from six collinear starts, and its best with opposed spins was then relaxed in HSEsol too. In HSEsol that lies 0.2 meV per Eu above parallel spins, which is too little to rank them. In r²SCAN itself, the best order with opposed spins lies 4.7 meV per Eu above parallel spins.", "r²SCAN had relaxed the crystal to 14.15 Å³ per atom.", "Band gap (HSEsol): 1.92 eV, indirect, from the zone-boundary point k = (0.5, 0.5, 0) to Γ. Both edges belong to the majority spin. The least direct gap within one spin is 1.93 eV, at Γ. On this structure r²SCAN's gap is 0.39 eV, and direct. Here k is in the reciprocal axes of the conventional cell."]}, "run_times": {"this_calculation": ["The learned potential PET-OMat, first guess at the structure, which DFT may not use (12 atoms): 13 s on 4 vCPUs (AMD EPYC).", "Our DFT code, r²SCAN single point, 7 runs (12 atoms, spin-polarised): from 13 s (75 k-points, light settings) to 69 s (245 k-points) on 4 vCPUs, summing to 3.8 min.", "Our DFT code, r²SCAN single point, 8 runs (spin-polarised): from 14 s (24 atoms, 64 k-points, light settings) to 38 s (24 atoms, 128 k-points) on 16 vCPUs, summing to 3.1 min.", "Our DFT code, r²SCAN relaxation (12 atoms, 128 k-points, spin-polarised, 6 steps): 29 s on 16 vCPUs (AMD EPYC).", "Our DFT code, HSEsol single point, 4 runs (spin-polarised): from 80 s (12 atoms, 4×4×4 k-mesh) to 25 min (24 atoms, 32 k-points) on 16 vCPUs, summing to 48 min.", "Our DFT code, PBEsol+U single point, 2 runs (spin-polarised): 7 s (12 atoms, 16 k-points) and 16 s (24 atoms, 8 k-points) on 4 vCPUs (Intel Xeon).", "Our DFT code, HSEsol relaxation, 2 runs (spin-polarised, 5 steps): 15 min (12 atoms, 4×4×4 k-mesh) and 33 min (24 atoms, 32 k-points) on 16 vCPUs (AMD EPYC).", "Our DFT code, r²SCAN single point with band energies, 2 runs (12 atoms, 245 k-points, spin-polarised): 14 s (bands at 18 k-points) and 57 s (bands at 127 k-points) on 16 vCPUs (Intel Xeon).", "Our DFT code, HSEsol single point with band energies (12 atoms, 4×4×4 k-mesh, bands at 2 k-points, spin-polarised): 96 s on 16 vCPUs (Intel Xeon).", "Together these used 28 vCPU-hours."]}}